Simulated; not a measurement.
{"material": "TiGa₃ on Ge(001)", "family": "metallic compounds on silicon and germanium", "design": {"semiconductor": "Ge", "face": "(001)", "contact": "TiGa3"}, "name": "TiGa₃ on Ge(001)", "semiconductor": "Ge", "semiconductor_face": "(001)", "contact": "TiGa3", "contact_structure": "relaxed from COD 1533859", "contact_space_group": "I4/mmm", "spin": "none, so any magnetic order is left out", "terminating_element": null, "segregated_element": null, "method": "Periodic cells of alternating semiconductor and contact, each with two interfaces and its own orientation of the contact, which takes the strain. The learned potential PET-MAD chose each cell's endings and arrangement. Our DFT code then relaxed all but the semiconductor's middle in r²SCAN (PAW, 480 eV). A barrier joins r²SCAN's Fermi level to the bulk's HSE06 band edges through the electrostatic potential in that middle, with spin–orbit coupling in the valence edge. It and the interface energy are means of the cell's two interfaces. The interface energy is against the bulk semiconductor and the strained contact, whose strain energy is the learned potential's, at the chemical potentials given, which are in the middle of any range that is left free, and against the pure element for any added atoms. That with no reservoir has each cell at the potentials that favour it least, of those that the two crystals allow. A relaxation has settled once its forces are under 0.12 eV/Å and the next step promises under 0.03 eV, or once they are under 0.35 eV/Å and two steps have gained under 0.03 eV.", "check_against_measurements": {"summary": "This method failed its comparison with measurements on such contacts. Against published barriers of 12 compound contacts on Si and Ge, half of them sputtered nitrides and most with one reading, it was 0.30 eV off (root mean square). The difference between two contacts was 0.36 eV off, which is worse than the 0.26 eV of predicting none, and had the right sign in only 7 of 18 pairs that differ by 0.2 eV or more. Three of the nitrides, including the worst miss, had an amorphous layer at the interface, which the calculation lacks, but it fails without them too. SiGe and interface energies are unchecked. So these values are this method's, and aren't known to be a real contact's.", "properties": {}}, "known_limit": "In the comparison with measurements, six of the seven contacts on Ge whose electron barriers were calculated under 0.35 eV measure 0.49 to 0.60 eV. So a low calculated electron barrier on Ge, or a high one for holes, is probably not a real contact's.", "notes": ["every interface is clean and at 0 K; the search lets the outer 3 to 4 Å of each crystal mix, which for a reactive metal can take up most or all of the contact, as that may be only 11 Å thick", "the search is short and can miss the lowest arrangement, and the barriers have no image lowering or band bending", "the k-mesh is shifted to leave out the zone's centre, so states at a band's very edge aren't sampled; a negative barrier means that the Fermi level lies in the band, and its size is rough", "VASP supplied the band edges' small steps from the k-mesh to the true extrema, and the spin–orbit shift"], "caution": "Some of these results are doubtful; see the notes after them.", "electron_barrier_eV": 0.5, "hole_barrier_eV": 0.16, "hse06_band_gap_eV": 0.65, "interface_energy_J_per_m2": 0.89, "interface_energy_with_no_reservoir_J_per_m2": 1.1, "values_are": "means over the cells", "cells_without_a_result": 0, "barrier_standard_error_eV": 0.15, "barrier_standard_error_is": "from these cells' scatter", "chemical_potentials_against_the_elements_eV": {"Ge": 0.0, "Ti": -0.8, "Ga": -0.27}, "cells": [{"contact_face": "(001)", "contact_strains_percent": [6.7, 6.7], "area_angstrom2": 64.4, "formula": "Ga44Ge60Ti15", "electron_barrier_eV": 0.2, "hole_barrier_eV": 0.45, "interface_energy_J_per_m2": 0.88, "rough_electron_barriers_at_the_semiconductors_upper_and_lower_faces_from_the_field_in_its_middle_eV": [0.12, 0.28], "k_mesh": [4, 4, 1], "largest_force_eV_per_angstrom": 0.115, "relaxation_settled": true, "thickest_mixed_layer_angstrom": 0.0, "contact_atoms": 59, "contact_atoms_over_3.6_angstrom_from_the_semiconductors": 40, "structure_from_the_learned_potential": {"lattice_angstrom": [[8.027, 0.0, 0.0], [0.0, 8.027, 0.0], [1.988, 1.985, 36.356]], "species": ["Ga", "Ga", "Ga", "Ga", "Ti", "Ti", "Ti", "Ti", "Ga", "Ga", "Ga", "Ga", "Ga", "Ga", "Ga", "Ga", "Ti", "Ge", "Ge", "Ge", "Ge", "Ge", "Ge", "Ge", "Ge", "Ge", "Ge", "Ge", "Ge", "Ge", "Ge", "Ge", "Ge", "Ge", "Ge", "Ge", "Ge", "Ge", "Ge", "Ge", "Ge", "Ge", "Ge", "Ge", "Ge", "Ge", "Ge", "Ge", "Ge", "Ge", "Ge", "Ge", "Ge", "Ge", "Ge", "Ge", "Ge", "Ge", "Ge", "Ge", "Ge", "Ge", "Ge", "Ge", "Ge", "Ge", "Ge", "Ge", "Ge", "Ge", "Ge", "Ge", "Ge", "Ge", "Ge", "Ge", "Ge", "Ti", "Ti", "Ga", "Ga", "Ga", "Ga", "Ga", "Ga", "Ga", "Ga", "Ti", "Ti", "Ti", "Ti", "Ga", "Ga", "Ga", "Ga", "Ga", "Ga", "Ga", "Ga", "Ga", "Ga", "Ga", "Ga", "Ti", "Ti", "Ti", "Ti", "Ga", "Ga", "Ga", "Ga", "Ga", "Ga", "Ga", "Ga", "Ga", "Ga", "Ga", "Ga"], "cartesian_positions_angstrom": [[2.032, 2.013, -14.077], [6.027, 2.012, -14.079], [2.032, 6.024, -14.076], [6.028, 6.024, -14.076], [4.026, 4.016, -13.895], [8.04, 4.016, -13.876], [8.041, 8.027, -13.87], [4.026, 8.031, -13.849], [2.074, 0.007, -12.099], [5.978, 0.004, -12.103], [2.084, 4.019, -12.093], [5.971, 4.018, -12.094], [8.039, 2.18, -11.891], [8.041, 5.848, -11.891], [4.025, 1.972, -11.774], [4.026, 6.06, -11.776], [8.033, 8.026, -10.385], [6.033, 6.006, -10.108], [2.019, 2.029, -10.107], [2.022, 6.011, -10.107], [6.031, 2.027, -10.11], [6.053, 4.017, -8.578], [1.99, 4.02, -8.578], [6.023, 8.032, -8.54], [2.018, 8.035, -8.538], [4.021, 4.016, -7.167], [8.033, 4.015, -7.124], [8.032, 8.028, -7.068], [4.02, 0.006, -7.101], [4.015, 5.997, -5.696], [4.015, 2.036, -5.694], [0.001, 5.998, -5.677], [0.001, 2.033, -5.677], [6.02, 2.007, -4.257], [6.02, 6.02, -4.257], [2.007, 2.007, -4.257], [2.007, 6.02, -4.257], [6.02, 4.013, -2.838], [6.02, 8.027, -2.838], [2.007, 4.013, -2.838], [2.007, 8.027, -2.838], [0.0, 0.0, -1.419], [0.0, 4.013, -1.419], [4.013, 0.0, -1.419], [4.013, 4.013, -1.419], [0.0, 2.007, 0.0], [0.0, 6.02, 0.0], [4.013, 2.007, 0.0], [4.013, 6.02, 0.0], [2.007, 6.02, 1.419], [2.007, 2.007, 1.419], [6.02, 6.02, 1.419], [6.02, 2.007, 1.419], [2.007, 8.027, 2.838], [2.007, 4.013, 2.838], [6.02, 8.027, 2.838], [6.02, 4.013, 2.838], [4.013, 4.013, 4.257], [4.013, 0.0, 4.257], [8.027, 4.013, 4.257], [8.027, 0.0, 4.257], [3.968, 6.019, 5.689], [3.968, 2.006, 5.689], [8.063, 6.019, 5.688], [8.063, 2.006, 5.688], [6.015, 6.018, 7.062], [6.015, 2.004, 7.062], [2.001, 6.002, 7.169], [2.001, 1.989, 7.169], [6.016, -0.005, 8.528], [6.016, 4.008, 8.528], [2.002, 3.993, 8.6], [2.002, 8.006, 8.601], [3.984, 7.997, 10.145], [0.014, 7.991, 10.141], [0.015, 3.978, 10.142], [3.983, 3.983, 10.145], [6.006, 1.972, 10.447], [6.006, 5.984, 10.446], [0.134, 1.972, 12.017], [0.134, 5.985, 12.016], [3.862, 1.973, 12.024], [3.862, 5.986, 12.024], [2.0, 7.991, 12.174], [2.0, 3.977, 12.174], [6.018, 7.992, 12.234], [6.018, 3.979, 12.235], [6.015, 1.972, 13.956], [6.015, 5.985, 13.956], [2.001, 1.97, 13.986], [2.001, 5.984, 13.985], [8.031, 7.993, 14.212], [8.031, 3.981, 14.213], [4.003, 7.993, 14.217], [4.003, 3.981, 14.217], [6.018, 8.003, 16.175], [6.018, 3.988, 16.176], [2.003, 7.994, 16.16], [2.002, 3.997, 16.161], [7.99, 1.979, 16.147], [7.998, 5.992, 16.149], [4.041, 1.979, 16.148], [4.032, 5.992, 16.15], [4.009, 3.988, 18.238], [4.009, 8.002, 18.238], [8.023, 3.988, 18.239], [8.024, 8.003, 18.238], [6.02, 1.986, 18.288], [6.02, 5.999, 18.278], [2.006, 1.985, 18.211], [2.006, 5.999, 18.255], [3.984, 1.988, 20.313], [4.005, 6.003, 20.317], [8.057, 1.988, 20.314], [8.038, 6.003, 20.317], [6.016, 3.991, 20.343], [6.018, 8.015, 20.343], [2.005, 3.974, 20.329], [2.005, 8.031, 20.328]]}, "structure_relaxed_in_r2scan": {"lattice_angstrom": [[8.027, 0.0, 0.0], [0.0, 8.027, 0.0], [1.995, 1.977, 36.394]], "species": ["Ga", "Ga", "Ga", "Ga", "Ti", "Ti", "Ti", "Ti", "Ga", "Ga", "Ga", "Ga", "Ga", "Ga", "Ga", "Ga", "Ti", "Ge", "Ge", "Ge", "Ge", "Ge", "Ge", "Ge", "Ge", "Ge", "Ge", "Ge", "Ge", "Ge", "Ge", "Ge", "Ge", "Ge", "Ge", "Ge", "Ge", "Ge", "Ge", "Ge", "Ge", "Ge", "Ge", "Ge", "Ge", "Ge", "Ge", "Ge", "Ge", "Ge", "Ge", "Ge", "Ge", "Ge", "Ge", "Ge", "Ge", "Ge", "Ge", "Ge", "Ge", "Ge", "Ge", "Ge", "Ge", "Ge", "Ge", "Ge", "Ge", "Ge", "Ge", "Ge", "Ge", "Ge", "Ge", "Ge", "Ge", "Ti", "Ti", "Ga", "Ga", "Ga", "Ga", "Ga", "Ga", "Ga", "Ga", "Ti", "Ti", "Ti", "Ti", "Ga", "Ga", "Ga", "Ga", "Ga", "Ga", "Ga", "Ga", "Ga", "Ga", "Ga", "Ga", "Ti", "Ti", "Ti", "Ti", "Ga", "Ga", "Ga", "Ga", "Ga", "Ga", "Ga", "Ga", "Ga", "Ga", "Ga", "Ga"], "cartesian_positions_angstrom": [[2.027, 2.01, -14.095], [6.018, 2.01, -14.096], [2.028, 6.026, -14.094], [6.018, 6.026, -14.095], [4.022, 4.018, -13.893], [8.036, 4.018, -13.882], [8.036, 8.03, -13.835], [4.021, 8.03, -13.853], [2.08, 0.004, -12.097], [5.965, 0.005, -12.099], [2.082, 4.018, -12.132], [5.964, 4.018, -12.133], [8.036, 2.19, -11.866], [8.036, 5.844, -11.865], [4.022, 1.996, -11.778], [4.022, 6.04, -11.778], [8.036, 8.031, -10.435], [6.011, 6.022, -10.104], [2.032, 2.013, -10.105], [2.033, 6.023, -10.104], [6.011, 2.012, -10.104], [6.045, 4.017, -8.591], [1.988, 4.017, -8.591], [6.013, 8.03, -8.529], [2.021, 8.03, -8.528], [4.016, 4.015, -7.171], [8.03, 4.015, -7.132], [8.029, 8.029, -7.064], [4.016, 0.002, -7.078], [4.014, 5.988, -5.693], [4.014, 2.042, -5.692], [0.001, 5.997, -5.683], [0.001, 2.033, -5.682], [6.02, 2.007, -4.257], [6.02, 6.02, -4.257], [2.007, 2.007, -4.257], [2.007, 6.02, -4.257], [6.02, 4.013, -2.838], [6.02, 8.027, -2.838], [2.007, 4.013, -2.838], [2.007, 8.027, -2.838], [0.0, 0.0, -1.419], [0.0, 4.013, -1.419], [4.013, 0.0, -1.419], [4.013, 4.013, -1.419], [0.0, 2.007, 0.0], [0.0, 6.02, 0.0], [4.013, 2.007, 0.0], [4.013, 6.02, 0.0], [2.007, 6.02, 1.419], [2.007, 2.007, 1.419], [6.02, 6.02, 1.419], [6.02, 2.007, 1.419], [2.007, 8.027, 2.838], [2.007, 4.013, 2.838], [6.02, 8.027, 2.838], [6.02, 4.013, 2.838], [4.013, 4.013, 4.257], [4.013, 0.0, 4.257], [8.027, 4.013, 4.257], [8.027, 0.0, 4.257], [3.962, 6.019, 5.686], [3.962, 2.006, 5.687], [8.077, 6.019, 5.685], [8.077, 2.006, 5.685], [6.02, 6.025, 7.049], [6.02, 2.012, 7.051], [2.005, 6.007, 7.169], [2.005, 1.994, 7.169], [6.016, 0.003, 8.508], [6.016, 4.018, 8.508], [2.004, 3.998, 8.606], [2.004, 8.011, 8.606], [3.998, 7.996, 10.147], [0.009, 7.994, 10.147], [0.009, 3.98, 10.147], [3.997, 3.982, 10.147], [6.017, 1.978, 10.454], [6.017, 5.991, 10.454], [0.127, 1.971, 12.002], [0.128, 5.984, 12.002], [3.88, 1.971, 12.002], [3.879, 5.985, 12.002], [2.004, 7.992, 12.2], [2.004, 3.979, 12.2], [6.016, 7.995, 12.222], [6.016, 3.982, 12.222], [6.017, 1.973, 13.938], [6.017, 5.986, 13.938], [2.004, 1.973, 13.961], [2.003, 5.986, 13.962], [8.039, 7.993, 14.217], [8.039, 3.98, 14.217], [3.995, 7.993, 14.218], [3.995, 3.979, 14.219], [6.018, 7.996, 16.188], [6.018, 3.991, 16.188], [2.003, 8.005, 16.172], [2.004, 3.98, 16.172], [8.012, 1.977, 16.174], [8.009, 5.99, 16.173], [4.024, 1.976, 16.175], [4.028, 5.99, 16.174], [4.016, 3.985, 18.246], [4.016, 8.002, 18.246], [8.023, 3.985, 18.246], [8.022, 8.002, 18.247], [6.019, 1.98, 18.303], [6.019, 5.994, 18.291], [2.006, 1.98, 18.243], [2.006, 5.994, 18.242], [3.977, 1.981, 20.334], [3.995, 5.994, 20.318], [8.06, 1.982, 20.334], [8.041, 5.994, 20.318], [6.018, 3.983, 20.355], [6.018, 8.004, 20.357], [2.005, 4.003, 20.322], [2.006, 7.986, 20.324]]}}, {"contact_face": "(001)", "contact_strains_percent": [-4.6, -4.6], "area_angstrom2": 64.4, "formula": "Ga43Ge68Ti20", "electron_barrier_eV": 0.69, "hole_barrier_eV": -0.04, "interface_energy_J_per_m2": 0.83, "k_mesh": [4, 4, 1], "largest_force_eV_per_angstrom": 0.066, "relaxation_settled": true, "thickest_mixed_layer_angstrom": 0.0, "contact_atoms": 63, "contact_atoms_over_3.6_angstrom_from_the_semiconductors": 31, "structure_from_the_learned_potential": {"lattice_angstrom": [[8.027, 0.0, 0.0], [0.0, 8.027, 0.0], [-3.048, -1.659, 38.198]], "species": ["Ga", "Ga", "Ga", "Ga", "Ga", "Ga", "Ga", "Ga", "Ga", "Ga", "Ti", "Ti", "Ti", "Ti", "Ga", "Ti", "Ge", "Ge", "Ge", "Ge", "Ge", "Ge", "Ge", "Ge", "Ge", "Ge", "Ge", "Ge", "Ge", "Ge", "Ge", "Ge", "Ge", "Ge", "Ge", "Ge", "Ge", "Ge", "Ge", "Ge", "Ge", "Ge", "Ge", "Ge", "Ge", "Ge", "Ge", "Ge", "Ge", "Ge", "Ge", "Ge", "Ge", "Ge", "Ge", "Ge", "Ge", "Ge", "Ge", "Ge", "Ge", "Ge", "Ge", "Ge", "Ge", "Ge", "Ge", "Ge", "Ge", "Ge", "Ge", "Ge", "Ge", "Ge", "Ge", "Ge", "Ge", "Ge", "Ge", "Ge", "Ge", "Ge", "Ge", "Ge", "Ti", "Ga", "Ti", "Ga", "Ti", "Ti", "Ti", "Ga", "Ga", "Ga", "Ga", "Ga", "Ga", "Ga", "Ga", "Ga", "Ga", "Ti", "Ti", "Ti", "Ti", "Ti", "Ga", "Ga", "Ga", "Ga", "Ga", "Ga", "Ga", "Ga", "Ga", "Ga", "Ga", "Ga", "Ga", "Ga", "Ga", "Ti", "Ti", "Ti", "Ti", "Ti", "Ga", "Ga", "Ga", "Ga", "Ga"], "cartesian_positions_angstrom": [[4.001, 1.975, -14.63], [8.02, 5.999, -14.613], [6.417, 1.178, -14.617], [7.228, 3.572, -14.612], [0.774, 0.386, -14.608], [3.186, 7.593, -14.603], [1.591, 2.782, -14.61], [4.803, 4.383, -14.6], [2.396, 5.19, -14.593], [5.603, 6.801, -14.582], [5.645, 2.702, -12.474], [2.33, 1.195, -12.472], [0.859, 4.363, -12.477], [7.2, 7.676, -12.458], [6.445, 5.179, -12.33], [3.94, 6.014, -12.322], [4.734, 0.392, -12.207], [3.266, 3.547, -12.168], [1.522, 6.8, -12.016], [8.012, 2.025, -11.51], [5.42, 6.059, -10.008], [2.058, 1.979, -9.998], [5.938, 2.026, -9.988], [2.633, 6.006, -9.863], [5.974, 8.037, -8.588], [5.982, 4.065, -8.57], [2.054, 3.981, -8.562], [2.062, 8.017, -8.506], [8.025, 4.054, -7.172], [8.015, 7.983, -7.168], [4.025, 3.993, -7.076], [4.034, 0.038, -7.054], [4.015, 6.024, -5.677], [4.019, 2.02, -5.637], [-0.0, 6.018, -5.686], [-0.005, 2.006, -5.741], [6.02, 2.007, -4.257], [6.02, 6.02, -4.257], [2.007, 2.007, -4.257], [2.007, 6.02, -4.257], [6.02, 4.013, -2.838], [6.02, 8.027, -2.838], [2.007, 4.013, -2.838], [2.007, 8.027, -2.838], [0.0, 0.0, -1.419], [0.0, 4.013, -1.419], [4.013, 0.0, -1.419], [4.013, 4.013, -1.419], [0.0, 2.007, 0.0], [0.0, 6.02, 0.0], [4.013, 2.007, 0.0], [4.013, 6.02, 0.0], [2.007, 6.02, 1.419], [2.007, 2.007, 1.419], [6.02, 6.02, 1.419], [6.02, 2.007, 1.419], [2.007, 8.027, 2.838], [2.007, 4.013, 2.838], [6.02, 8.027, 2.838], [6.02, 4.013, 2.838], [4.013, 4.013, 4.257], [4.013, 0.0, 4.257], [8.027, 4.013, 4.257], [8.027, 0.0, 4.257], [4.019, 6.015, 5.725], [4.004, 2.009, 5.644], [8.02, 6.019, 5.689], [8.03, 2.005, 5.684], [5.986, 1.957, 7.063], [2.033, 2.063, 7.089], [1.979, 6.039, 7.142], [6.046, 5.986, 7.169], [2.1, 0.07, 8.519], [5.914, 3.912, 8.538], [6.104, 8.031, 8.56], [1.902, 4.03, 8.588], [0.132, 0.414, 9.974], [3.924, 3.912, 10.009], [4.084, 7.999, 10.02], [7.856, 3.548, 10.027], [0.217, 5.976, 10.671], [4.171, 5.936, 11.58], [2.56, 1.21, 12.109], [5.757, 2.647, 12.242], [0.135, 1.923, 12.303], [7.283, 7.537, 12.453], [6.522, 5.073, 12.519], [1.046, 4.33, 12.504], [4.843, 0.297, 12.533], [3.47, 3.549, 12.531], [1.838, 6.787, 12.547], [0.949, 0.324, 14.654], [7.378, 3.516, 14.661], [5.747, 6.728, 14.675], [6.563, 1.123, 14.674], [4.979, 4.334, 14.676], [1.77, 2.709, 14.673], [3.354, 7.544, 14.685], [2.585, 5.145, 14.694], [4.165, 1.924, 14.697], [0.148, 5.935, 14.697], [0.955, 4.323, 16.906], [5.777, 2.726, 16.917], [2.554, 1.119, 16.913], [7.374, 7.545, 16.905], [4.166, 5.935, 16.925], [0.152, 1.92, 16.892], [4.963, 0.317, 16.89], [1.756, 6.735, 16.901], [6.574, 5.134, 16.9], [3.368, 3.525, 16.889], [7.376, 3.529, 19.135], [4.165, 1.923, 19.137], [0.952, 0.318, 19.132], [5.77, 6.739, 19.136], [2.56, 5.132, 19.131], [1.756, 2.726, 19.13], [6.572, 1.121, 19.136], [3.363, 7.542, 19.134], [0.152, 5.936, 19.138], [4.967, 4.331, 19.136], [1.758, 6.732, 21.345], [6.577, 5.133, 21.354], [3.356, 3.528, 21.346], [0.154, 1.925, 21.342], [4.966, 0.318, 21.334], [0.953, 4.329, 21.395], [5.768, 2.725, 21.395], [2.562, 1.116, 21.388], [7.374, 7.543, 21.396], [4.168, 5.934, 21.395]]}, "structure_relaxed_in_r2scan": {"lattice_angstrom": [[8.027, 0.0, 0.0], [0.0, 8.027, 0.0], [-3.063, -1.656, 38.346]], "species": ["Ga", "Ga", "Ga", "Ga", "Ga", "Ga", "Ga", "Ga", "Ga", "Ga", "Ti", "Ti", "Ti", "Ti", "Ga", "Ti", "Ge", "Ge", "Ge", "Ge", "Ge", "Ge", "Ge", "Ge", "Ge", "Ge", "Ge", "Ge", "Ge", "Ge", "Ge", "Ge", "Ge", "Ge", "Ge", "Ge", "Ge", "Ge", "Ge", "Ge", "Ge", "Ge", "Ge", "Ge", "Ge", "Ge", "Ge", "Ge", "Ge", "Ge", "Ge", "Ge", "Ge", "Ge", "Ge", "Ge", "Ge", "Ge", "Ge", "Ge", "Ge", "Ge", "Ge", "Ge", "Ge", "Ge", "Ge", "Ge", "Ge", "Ge", "Ge", "Ge", "Ge", "Ge", "Ge", "Ge", "Ge", "Ge", "Ge", "Ge", "Ge", "Ge", "Ge", "Ge", "Ti", "Ga", "Ti", "Ga", "Ti", "Ti", "Ti", "Ga", "Ga", "Ga", "Ga", "Ga", "Ga", "Ga", "Ga", "Ga", "Ga", "Ti", "Ti", "Ti", "Ti", "Ti", "Ga", "Ga", "Ga", "Ga", "Ga", "Ga", "Ga", "Ga", "Ga", "Ga", "Ga", "Ga", "Ga", "Ga", "Ga", "Ti", "Ti", "Ti", "Ti", "Ti", "Ga", "Ga", "Ga", "Ga", "Ga"], "cartesian_positions_angstrom": [[4.013, 1.972, -14.72], [8.031, 5.993, -14.702], [6.425, 1.172, -14.7], [7.232, 3.583, -14.688], [0.801, 0.373, -14.69], [3.213, 7.584, -14.695], [1.609, 2.783, -14.69], [4.809, 4.383, -14.665], [2.41, 5.182, -14.676], [5.616, 6.795, -14.625], [5.661, 2.67, -12.519], [2.342, 1.216, -12.511], [0.851, 4.374, -12.6], [7.259, 7.695, -12.563], [6.439, 5.18, -12.214], [3.931, 6.014, -12.374], [4.759, 0.381, -12.143], [3.283, 3.54, -12.113], [1.537, 6.797, -11.974], [8.022, 2.056, -11.558], [5.298, 6.035, -9.964], [2.045, 1.945, -10.007], [5.953, 2.038, -10.01], [2.659, 6.023, -9.82], [5.953, 8.039, -8.597], [5.963, 4.044, -8.56], [2.049, 3.965, -8.573], [2.05, 8.029, -8.479], [8.02, 4.055, -7.174], [7.997, 7.978, -7.16], [4.012, 3.972, -7.069], [4.027, 0.048, -7.044], [4.013, 6.017, -5.685], [4.02, 2.016, -5.62], [-0.003, 6.014, -5.684], [-0.01, 2.006, -5.744], [6.02, 2.007, -4.257], [6.02, 6.02, -4.257], [2.007, 2.007, -4.257], [2.007, 6.02, -4.257], [6.02, 4.013, -2.838], [6.02, 8.027, -2.838], [2.007, 4.013, -2.838], [2.007, 8.027, -2.838], [0.0, 0.0, -1.419], [0.0, 4.013, -1.419], [4.013, 0.0, -1.419], [4.013, 4.013, -1.419], [0.0, 2.007, 0.0], [0.0, 6.02, 0.0], [4.013, 2.007, 0.0], [4.013, 6.02, 0.0], [2.007, 6.02, 1.419], [2.007, 2.007, 1.419], [6.02, 6.02, 1.419], [6.02, 2.007, 1.419], [2.007, 8.027, 2.838], [2.007, 4.013, 2.838], [6.02, 8.027, 2.838], [6.02, 4.013, 2.838], [4.013, 4.013, 4.257], [4.013, 0.0, 4.257], [8.027, 4.013, 4.257], [8.027, 0.0, 4.257], [4.025, 6.015, 5.724], [4.018, 2.009, 5.644], [8.031, 6.019, 5.674], [8.04, 2.004, 5.683], [6.002, 1.952, 7.067], [2.045, 2.055, 7.089], [1.98, 6.047, 7.134], [6.066, 5.981, 7.148], [2.154, 0.067, 8.523], [5.901, 3.914, 8.526], [6.146, 8.009, 8.553], [1.916, 4.041, 8.572], [0.205, 0.436, 10.002], [3.912, 3.941, 10.013], [4.153, 7.999, 10.018], [7.841, 3.524, 10.033], [0.132, 5.984, 10.659], [4.149, 5.954, 11.614], [2.534, 1.245, 12.067], [5.736, 2.632, 12.064], [0.116, 1.935, 12.326], [7.224, 7.558, 12.448], [6.504, 5.072, 12.521], [1.074, 4.331, 12.407], [4.776, 0.311, 12.533], [3.504, 3.563, 12.549], [1.8, 6.808, 12.542], [0.931, 0.336, 14.658], [7.368, 3.507, 14.642], [5.746, 6.734, 14.703], [6.548, 1.136, 14.727], [4.976, 4.334, 14.701], [1.756, 2.717, 14.711], [3.336, 7.546, 14.698], [2.56, 5.142, 14.698], [4.154, 1.929, 14.721], [0.142, 5.932, 14.709], [0.951, 4.327, 16.94], [5.764, 2.731, 16.952], [2.546, 1.119, 16.947], [7.361, 7.549, 16.941], [4.158, 5.937, 16.955], [0.142, 1.926, 16.911], [4.952, 0.322, 16.927], [1.747, 6.739, 16.894], [6.567, 5.135, 16.901], [3.357, 3.528, 16.928], [7.375, 3.533, 19.176], [4.158, 1.921, 19.178], [0.946, 0.318, 19.165], [5.764, 6.741, 19.17], [2.55, 5.129, 19.172], [1.749, 2.724, 19.172], [6.568, 1.125, 19.168], [3.35, 7.534, 19.168], [0.146, 5.94, 19.159], [4.965, 4.332, 19.176], [1.752, 6.734, 21.381], [6.571, 5.146, 21.388], [3.352, 3.525, 21.393], [0.149, 1.925, 21.381], [4.964, 0.316, 21.374], [0.948, 4.329, 21.476], [5.767, 2.729, 21.456], [2.555, 1.117, 21.449], [7.374, 7.548, 21.445], [4.159, 5.936, 21.47]]}}, {"contact_face": "(001)", "contact_strains_percent": [6.7, 6.7], "area_angstrom2": 80.5, "formula": "Ga55Ge75Ti18", "electron_barrier_eV": 0.6, "hole_barrier_eV": 0.06, "interface_energy_J_per_m2": 0.98, "rough_electron_barriers_at_the_semiconductors_upper_and_lower_faces_from_the_field_in_its_middle_eV": [0.48, 0.71], "k_mesh": [4, 4, 1], "largest_force_eV_per_angstrom": 0.106, "relaxation_settled": true, "thickest_mixed_layer_angstrom": 0.0, "contact_atoms": 73, "contact_atoms_over_3.6_angstrom_from_the_semiconductors": 51, "structure_from_the_learned_potential": {"lattice_angstrom": [[4.013, 8.027, 0.0], [-8.027, 4.013, 0.0], [-3.015, 0.806, 36.86]], "species": ["Ga", "Ga", "Ga", "Ga", "Ga", "Ti", "Ti", "Ti", "Ti", "Ti", "Ga", "Ga", "Ga", "Ga", "Ga", "Ga", "Ga", "Ga", "Ga", "Ga", "Ti", "Ti", "Ge", "Ge", "Ge", "Ge", "Ge", "Ge", "Ge", "Ge", "Ge", "Ge", "Ge", "Ge", "Ge", "Ge", "Ge", "Ge", "Ge", "Ge", "Ge", "Ge", "Ge", "Ge", "Ge", "Ge", "Ge", "Ge", "Ge", "Ge", "Ge", "Ge", "Ge", "Ge", "Ge", "Ge", "Ge", "Ge", "Ge", "Ge", "Ge", "Ge", "Ge", "Ge", "Ge", "Ge", "Ge", "Ge", "Ge", "Ge", "Ge", "Ge", "Ge", "Ge", "Ge", "Ge", "Ge", "Ge", "Ge", "Ge", "Ge", "Ge", "Ge", "Ge", "Ge", "Ge", "Ge", "Ge", "Ge", "Ge", "Ge", "Ge", "Ge", "Ge", "Ge", "Ge", "Ge", "Ti", "Ga", "Ga", "Ga", "Ga", "Ga", "Ga", "Ga", "Ga", "Ga", "Ga", "Ti", "Ti", "Ti", "Ti", "Ga", "Ga", "Ga", "Ti", "Ga", "Ga", "Ga", "Ga", "Ga", "Ga", "Ga", "Ga", "Ga", "Ga", "Ga", "Ga", "Ti", "Ti", "Ti", "Ti", "Ti", "Ga", "Ga", "Ga", "Ga", "Ga", "Ga", "Ga", "Ga", "Ga", "Ga", "Ga", "Ga", "Ga", "Ga", "Ga"], "cartesian_positions_angstrom": [[-3.82, 10.39, -14.38], [-4.598, 4.767, -14.368], [1.005, 4.005, -14.347], [-1.399, 7.155, -14.288], [-2.227, 1.604, -14.218], [-0.996, 9.991, -14.23], [1.349, 6.864, -14.217], [0.598, 1.215, -14.196], [-4.203, 7.492, -14.143], [-1.746, 4.319, -14.105], [-6.164, 3.613, -12.431], [2.933, 7.927, -12.396], [2.601, 5.196, -12.413], [-2.697, 8.72, -12.289], [-3.425, 3.244, -12.22], [-2.918, 5.93, -12.215], [-5.808, 6.433, -12.194], [0.112, 8.302, -12.135], [-0.576, 2.9, -12.108], [-0.047, 5.627, -11.986], [0.519, 0.948, -10.614], [-1.213, 10.059, -10.531], [-3.912, 10.364, -10.587], [-2.224, 1.966, -10.125], [1.703, 5.767, -9.916], [-2.722, 6.04, -9.766], [-5.275, 6.035, -9.678], [-2.029, 8.225, -8.731], [1.948, 7.951, -8.627], [-5.889, 3.766, -8.592], [-2.089, 3.949, -8.554], [-6.006, 7.962, -8.352], [-7.99, 4.008, -7.218], [-0.079, 8.006, -7.17], [-0.074, 3.982, -7.097], [-3.919, 8.14, -7.079], [-4.002, 3.998, -7.018], [-0.002, 9.984, -5.669], [-3.998, 6.075, -5.683], [-4.006, 10.104, -5.666], [-0.01, 1.968, -5.704], [-0.008, 6.018, -5.697], [2.007, 6.02, -4.257], [-2.007, 2.007, -4.257], [-2.007, 6.02, -4.257], [-2.007, 10.033, -4.257], [-6.02, 6.02, -4.257], [2.007, 8.027, -2.838], [-2.007, 4.013, -2.838], [-2.007, 8.027, -2.838], [-6.02, 4.013, -2.838], [-6.02, 8.027, -2.838], [-4.013, 8.027, -1.419], [0.0, 0.0, -1.419], [0.0, 4.013, -1.419], [0.0, 8.027, -1.419], [-4.013, 4.013, -1.419], [-4.013, 10.033, 0.0], [0.0, 2.007, 0.0], [0.0, 6.02, 0.0], [0.0, 10.033, 0.0], [-4.013, 6.02, 0.0], [-2.007, 6.02, 1.419], [-2.007, 10.033, 1.419], [-6.02, 6.02, 1.419], [2.007, 6.02, 1.419], [-2.007, 2.007, 1.419], [-2.007, 8.027, 2.838], [-6.02, 4.013, 2.838], [-6.02, 8.027, 2.838], [2.007, 8.027, 2.838], [-2.007, 4.013, 2.838], [0.0, 4.013, 4.257], [0.0, 8.027, 4.257], [-4.013, 4.013, 4.257], [-4.013, 8.027, 4.257], [0.0, 0.0, 4.257], [0.009, 6.022, 5.736], [-0.073, 10.029, 5.664], [-3.944, 6.022, 5.695], [-4.108, 10.031, 5.696], [0.072, 2.004, 5.635], [-1.987, 1.961, 6.913], [-2.12, 9.994, 7.112], [-5.944, 6.05, 7.104], [-1.978, 6.039, 7.207], [1.978, 5.994, 7.254], [-1.94, 3.873, 8.406], [-6.099, 4.019, 8.516], [2.031, 8.126, 8.514], [-2.103, 8.066, 8.666], [1.998, 3.945, 8.718], [-3.906, 3.204, 9.71], [-0.001, 8.717, 9.817], [-0.077, 3.243, 9.928], [-0.035, 0.71, 10.02], [-4.057, 7.914, 10.318], [-5.008, 5.311, 10.698], [-2.827, 9.227, 12.262], [-3.564, 3.609, 12.254], [-3.043, 6.321, 12.237], [-6.509, 3.834, 12.252], [2.78, 8.281, 12.274], [0.004, 8.702, 12.26], [-0.798, 3.388, 12.304], [-0.317, 6.001, 12.29], [2.366, 5.642, 12.228], [-6.097, 6.923, 12.4], [-2.416, 1.99, 14.111], [-4.819, 5.197, 14.225], [-1.63, 7.609, 14.213], [-3.976, 10.795, 14.268], [0.376, 1.555, 14.229], [-4.388, 8.011, 14.253], [-1.171, 10.414, 14.38], [0.841, 4.363, 14.325], [1.204, 7.168, 14.415], [-1.984, 4.81, 14.454], [0.002, 8.785, 16.336], [-6.409, 4.03, 16.356], [-0.757, 3.126, 16.336], [-3.247, 6.418, 16.37], [2.448, 5.512, 16.368], [-3.617, 3.605, 16.36], [-5.994, 6.758, 16.365], [-0.392, 5.984, 16.403], [-2.809, 9.165, 16.349], [2.856, 8.406, 16.33], [0.41, 1.573, 18.457], [-2.0, 4.778, 18.457], [-4.396, 7.989, 18.478], [1.212, 7.19, 18.424], [-1.191, 10.399, 18.42], [-2.4, 1.972, 18.404], [-4.808, 5.182, 18.498], [0.82, 4.371, 18.48], [-1.596, 7.595, 18.478], [-3.999, 10.804, 18.418], [2.799, 8.393, 20.49], [-3.635, 3.547, 20.54], [-6.006, 6.776, 20.56], [-0.386, 5.979, 20.538], [-2.778, 9.243, 20.529], [-0.831, 3.153, 20.532], [-3.21, 6.409, 20.553], [2.454, 5.592, 20.537], [0.013, 8.842, 20.521], [-6.407, 3.951, 20.541]]}, "structure_relaxed_in_r2scan": {"lattice_angstrom": [[4.013, 8.027, 0.0], [-8.027, 4.013, 0.0], [-3.003, 0.814, 36.856]], "species": ["Ga", "Ga", "Ga", "Ga", "Ga", "Ti", "Ti", "Ti", "Ti", "Ti", "Ga", "Ga", "Ga", "Ga", "Ga", "Ga", "Ga", "Ga", "Ga", "Ga", "Ti", "Ti", "Ge", "Ge", "Ge", "Ge", "Ge", "Ge", "Ge", "Ge", "Ge", "Ge", "Ge", "Ge", "Ge", "Ge", "Ge", "Ge", "Ge", "Ge", "Ge", "Ge", "Ge", "Ge", "Ge", "Ge", "Ge", "Ge", "Ge", "Ge", "Ge", "Ge", "Ge", "Ge", "Ge", "Ge", "Ge", "Ge", "Ge", "Ge", "Ge", "Ge", "Ge", "Ge", "Ge", "Ge", "Ge", "Ge", "Ge", "Ge", "Ge", "Ge", "Ge", "Ge", "Ge", "Ge", "Ge", "Ge", "Ge", "Ge", "Ge", "Ge", "Ge", "Ge", "Ge", "Ge", "Ge", "Ge", "Ge", "Ge", "Ge", "Ge", "Ge", "Ge", "Ge", "Ge", "Ge", "Ti", "Ga", "Ga", "Ga", "Ga", "Ga", "Ga", "Ga", "Ga", "Ga", "Ga", "Ti", "Ti", "Ti", "Ti", "Ga", "Ga", "Ga", "Ti", "Ga", "Ga", "Ga", "Ga", "Ga", "Ga", "Ga", "Ga", "Ga", "Ga", "Ga", "Ga", "Ti", "Ti", "Ti", "Ti", "Ti", "Ga", "Ga", "Ga", "Ga", "Ga", "Ga", "Ga", "Ga", "Ga", "Ga", "Ga", "Ga", "Ga", "Ga", "Ga"], "cartesian_positions_angstrom": [[-3.787, 10.4, -14.397], [-4.572, 4.765, -14.333], [1.011, 3.998, -14.338], [-1.392, 7.192, -14.301], [-2.218, 1.607, -14.171], [-0.964, 10.0, -14.176], [1.358, 6.874, -14.221], [0.62, 1.203, -14.196], [-4.213, 7.492, -14.122], [-1.717, 4.355, -14.083], [-6.164, 3.654, -12.404], [2.964, 7.93, -12.385], [2.6, 5.204, -12.405], [-2.719, 8.734, -12.308], [-3.424, 3.255, -12.176], [-2.852, 5.948, -12.183], [-5.823, 6.421, -12.158], [0.088, 8.317, -12.083], [-0.566, 2.857, -12.097], [-0.03, 5.628, -12.047], [0.51, 0.933, -10.528], [-1.323, 10.072, -10.544], [-3.96, 10.321, -10.536], [-2.241, 1.986, -10.133], [1.584, 5.757, -9.929], [-2.758, 6.029, -9.734], [-5.277, 5.998, -9.623], [-2.024, 8.213, -8.716], [1.965, 7.938, -8.662], [-5.858, 3.724, -8.557], [-2.071, 3.959, -8.544], [-6.04, 7.957, -8.359], [-7.982, 4.01, -7.215], [-0.069, 8.005, -7.16], [-0.076, 3.987, -7.069], [-3.931, 8.119, -7.093], [-3.981, 4.008, -7.002], [-0.001, 9.988, -5.669], [-3.997, 6.076, -5.679], [-4.012, 10.084, -5.674], [-0.015, 1.969, -5.696], [-0.003, 6.025, -5.686], [2.007, 6.02, -4.257], [-2.007, 2.007, -4.257], [-2.007, 6.02, -4.257], [-2.007, 10.033, -4.257], [-6.02, 6.02, -4.257], [2.007, 8.027, -2.838], [-2.007, 4.013, -2.838], [-2.007, 8.027, -2.838], [-6.02, 4.013, -2.838], [-6.02, 8.027, -2.838], [-4.013, 8.027, -1.419], [0.0, 0.0, -1.419], [0.0, 4.013, -1.419], [0.0, 8.027, -1.419], [-4.013, 4.013, -1.419], [-4.013, 10.033, 0.0], [0.0, 2.007, 0.0], [0.0, 6.02, 0.0], [0.0, 10.033, 0.0], [-4.013, 6.02, 0.0], [-2.007, 6.02, 1.419], [-2.007, 10.033, 1.419], [-6.02, 6.02, 1.419], [2.007, 6.02, 1.419], [-2.007, 2.007, 1.419], [-2.007, 8.027, 2.838], [-6.02, 4.013, 2.838], [-6.02, 8.027, 2.838], [2.007, 8.027, 2.838], [-2.007, 4.013, 2.838], [0.0, 4.013, 4.257], [0.0, 8.027, 4.257], [-4.013, 4.013, 4.257], [-4.013, 8.027, 4.257], [0.0, 0.0, 4.257], [0.006, 6.02, 5.716], [-0.075, 10.029, 5.66], [-3.96, 6.021, 5.684], [-4.093, 10.028, 5.686], [0.061, 2.008, 5.642], [-2.001, 1.983, 6.919], [-2.114, 9.984, 7.106], [-5.951, 6.052, 7.106], [-1.985, 6.041, 7.166], [1.978, 5.991, 7.219], [-1.967, 3.91, 8.404], [-6.108, 4.007, 8.489], [2.014, 8.12, 8.468], [-2.093, 8.041, 8.641], [1.986, 3.952, 8.718], [-3.946, 3.18, 9.68], [-0.001, 8.715, 9.776], [-0.096, 3.221, 9.892], [-0.057, 0.713, 9.952], [-4.02, 7.916, 10.309], [-4.997, 5.332, 10.625], [-2.845, 9.237, 12.273], [-3.547, 3.616, 12.233], [-3.026, 6.31, 12.227], [-6.454, 3.869, 12.265], [2.816, 8.277, 12.229], [0.027, 8.681, 12.219], [-0.785, 3.404, 12.259], [-0.33, 6.01, 12.414], [2.361, 5.681, 12.288], [-6.083, 6.897, 12.361], [-2.4, 2.006, 14.083], [-4.802, 5.202, 14.225], [-1.614, 7.611, 14.213], [-3.964, 10.8, 14.263], [0.384, 1.563, 14.21], [-4.393, 8.004, 14.265], [-1.162, 10.412, 14.336], [0.854, 4.372, 14.294], [1.228, 7.195, 14.459], [-1.979, 4.809, 14.464], [0.008, 8.821, 16.343], [-6.409, 4.005, 16.356], [-0.762, 3.139, 16.346], [-3.232, 6.434, 16.371], [2.446, 5.532, 16.38], [-3.619, 3.592, 16.36], [-6.0, 6.759, 16.37], [-0.382, 5.991, 16.4], [-2.798, 9.214, 16.354], [2.867, 8.397, 16.348], [0.414, 1.575, 18.461], [-1.992, 4.779, 18.458], [-4.402, 7.983, 18.462], [1.22, 7.19, 18.442], [-1.182, 10.403, 18.44], [-2.394, 1.975, 18.427], [-4.806, 5.182, 18.475], [0.825, 4.372, 18.473], [-1.596, 7.6, 18.466], [-3.986, 10.8, 18.43], [2.816, 8.401, 20.51], [-3.64, 3.57, 20.56], [-6.005, 6.773, 20.56], [-0.373, 5.99, 20.541], [-2.774, 9.226, 20.534], [-0.81, 3.167, 20.548], [-3.208, 6.401, 20.551], [2.46, 5.582, 20.529], [0.003, 8.835, 20.526], [-6.406, 3.96, 20.541]]}}], "notes_on_the_results": {"notes": ["at electron barriers under 0.28 eV the Fermi level is inside r²SCAN's own conduction band, whose electrons may hold the barrier up", "at hole barriers under 0.02 eV the Fermi level is inside r²SCAN's own valence band, whose holes may hold the barrier up", "the search could add or remove atoms at the chemical potentials given, as if from a reservoir, and the interface energy includes what that gained; had the two crystals been their only source, with pure elements left over, the same cells would give 1.10 J/m², or less if those elements reacted in turn"]}, "run_times": ["structure search with the learned potential PET-MAD, 3 runs (119 to 148 atoms): 325 to 694 s each on 16 vCPUs (AMD EPYC, Intel Xeon).", "r²SCAN relaxation in our DFT code, 3 runs (119 to 148 atoms): 115 to 258 s each on 16 vCPUs (AMD EPYC).", "r²SCAN single point in our DFT code (119 atoms): 1,006 s on 16 vCPUs (AMD EPYC).", "r²SCAN single point in our DFT code (131 atoms): 294 s on 16 vCPUs (AMD EPYC).", "r²SCAN single point in our DFT code (148 atoms): 134 s on 60 vCPUs (AMD EPYC)."]}